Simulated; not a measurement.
{"formula": "BaSO4", "space_group": "P2_1/c", "property": "spin–orbit splittings at the band edges", "method": {"name": "r²SCAN with spin–orbit coupling", "program": "dft", "known_error": "In our tests on 11 semiconductors with no atom heavier than tellurium, r²SCAN's split-off energies were typically 5% under the measured ones (in Carrier and Wei, arXiv:cond-mat/0403409), while its gaps are usually too narrow, and its spin splittings have had only one test against measurement (Sakano et al., arXiv:1205.3005)."}, "notes": ["The bands, and so the gap, were made self-consistent with spin–orbit coupling, with no atom moved.", "The crystal has an inversion, which with time reversal keeps every level twofold, so no band's spins are split.", "Coordinates of k are in the reciprocal axes of the conventional cell.", "The remaining notes are on the crystal's structure and ground state.", "The gap in r²SCAN is typically 20 to 30% too narrow, by our tests."], "structure": {"cell": {"a": 6.929, "b": 7.49, "c": 8.909, "beta": 127.6}, "sites": [["Ba", "4e", 0.1837, 0.166, 0.2824], ["S", "4e", 0.2951, 0.6729, 0.1885], ["O", "4e", 0.1184, 0.6765, 0.6239], ["O", "4e", 0.2116, 0.5243, 0.2447], ["O", "4e", 0.2991, 0.6226, 0.0294], ["O", "4e", 0.4567, 0.229, 0.151]], "relaxed_in": "r²SCAN", "starting_structure": "a calculated one from the Alexandria database"}, "values": {"r²SCAN_gap_without_the_coupling_eV": 6.73, "r²SCAN_gap_with_the_coupling_eV": 6.73, "valence_top_at": "near k = (0.33, 0.33, −0.33)", "conduction_bottom_at": "Γ", "valence_spin_splitting_meV": 0, "valence_spin_splitting_coefficient_α_eV_Å": 0, "conduction_spin_splitting_meV": 0, "conduction_spin_splitting_coefficient_α_eV_Å": 0}, "ground_state": {"method": "r²SCAN", "program": "dft", "energy_above_hull_meV_per_atom": 22, "magnetic_order": "none"}, "notes_on_the_results": {"notes": ["Without the coupling, neither edge is a threefold level that lies clear of the other bands, so no split-off energy is given.", "The remaining notes are on the crystal's structure and ground state.", "The crystal lies 22 meV per atom above another structure of this formula, a measured one (COD 8107510) in space group Pnma."]}, "run_times": {"this_property": ["r²SCAN+SOC single point with band energies (24 atoms, 36 k-points, with a search for the band edges over many further k-points): 25 s on 16 vCPUs (AMD EPYC)."]}}